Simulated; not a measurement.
{"formula": "RhZn2", "space_group": "Pnma", "property": "electric field gradients and quadrupole couplings", "method": {"name": "r²SCAN", "program": "dft", "known_error": "In our tests on 74 crystals, 83 quadrupole couplings of various elements lay typically 10% from the measured ones, and within 25% four times in five, though small ones can be far off."}, "notes": ["The gradients are for atoms at rest. Vzz is the tensor's principal value of largest size. A coupling is the size of eQVzz/h, for the isotope's tabulated quadrupole moment Q (Stone, IAEA, INDC(NDS)-0833, 2021). A site's number counts its element's sites in the structure's order."], "caution": "Some of these results are doubtful; see the notes after them.", "structure": {"cell": {"a": 5.185, "b": 3.958, "c": 7.902}, "sites": [["Rh", "4c", 0.1414, 0.25, 0.1182], ["Zn", "4c", 0.131, 0.25, 0.778], ["Zn", "4c", 0.1446, 0.25, 0.4444]], "relaxed_in": "r²SCAN", "starting_structure": "a calculated one from the Open Quantum Materials Database"}, "values": {"sites": {"Rh": {"Vzz_1e21_V_per_m2": -2.51, "asymmetry": 0.75}, "Zn1": {"Vzz_1e21_V_per_m2": 6.56, "asymmetry": 0.29, "Vzz_axis": "at 76° to its shortest bond (to Rh)", "isotope": "67Zn", "quadrupole_coupling_size_MHz": 19.3, "highest_NQR_line_MHz": 5.71}, "Zn2": {"Vzz_1e21_V_per_m2": -3.39, "asymmetry": 0.61, "Vzz_axis": "at 66° to its shortest bond (to Rh)", "isotope": "67Zn", "quadrupole_coupling_size_MHz": 9.99, "highest_NQR_line_MHz": 2.82}}}, "ground_state": {"method": "r²SCAN", "program": "dft", "energy_above_hull_meV_per_atom": 9, "magnetic_order": "none"}, "notes_on_the_results": {"notes": ["At Rh, a coarser mesh of k-points may change the gradient by up to a quarter, or by 0.04 × 10²¹ V/m² where it is small.", "The remaining notes are on the crystal's structure and ground state.", "The crystal lies 9 meV per atom above another structure of this formula, one from Alexandria in space group Cmcm."]}, "run_times": {"this_property": ["r²SCAN single point with electric field gradients (12 atoms, 1,056 k-points): 14 s on 16 vCPUs (AMD EPYC).", "r²SCAN single point with electric field gradients (12 atoms, 560 k-points): 27 s on 4 vCPUs (AMD EPYC).", "Together these used 5.5 vCPU-minutes."]}}